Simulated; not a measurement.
{"formula": "Sr2NiRhO6", "space_group": "P2_1/c", "property": "magnetic ordering temperature, exchange couplings and magnons", "method": {"name": "r²SCAN+U (U = 2.4 eV on Ni) fit to collinear orders' energies, with a classical Monte Carlo", "program": "The DFT code and UppASD 6.0.2", "known_error": "On oxides and fluorides with a U it was mostly too low, and came within a quarter of the measured ordering temperature for 7 of 9 in our first test but only 1 of 11 in a second, where it gave 0.1 to 2 times the measured one, and it was far too high for a ferromagnetic iodide."}, "notes": ["These values belong to the calculated collinear order, which may well not be the real one, and another order would have others.", "The couplings are from the energies of collinear orders, with the relaxed crystal held. 25 runs were made, in cells of up to 40 atoms. The k-meshes have 36 to 72 points. The order's distortion, which is averaged out of the structure, is left out of these runs too. It lowers the calculated order, so the model can understate that order's stability and its ordering temperature.", "The model leaves out anisotropy, which can hold a collinear order against a small gain.", "The Curie–Weiss temperature is much rougher than an ordering temperature, and can have the wrong sign where couplings compete.", "A coupling's neighbours are the number of such pairs that an atom of its first site has, on average.", "With a U the couplings and magnons may still be too strong. Classical spins order too low, which can hide that in the temperature.", "The remaining notes are on the crystal's structure and ground state.", "r²SCAN+U can choose the wrong magnetic order, or give one to a crystal that really has none."], "caution": "Some of these results are doubtful; see the notes after them.", "structure": {"cell": {"a": 5.553, "b": 5.524, "c": 9.6, "beta": 125.27}, "sites": [["Sr", "4e", 0.2522, 0.0183, 0.7498], ["Ni", "2a", 0, 0, 0], ["Rh", "2d", 0.5, 0, 0.5], ["O", "4e", 0.2106, 0.0028, 0.2565], ["O", "4e", 0.2566, 0.7187, 0.0247], ["O", "4e", 0.3067, 0.2298, 0.0238]], "relaxed_in": "r²SCAN+U (U = 2.4 eV on Ni)", "starting_structure": "a calculated one from the Alexandria database"}, "values": {"neel_temperature_K": null, "mean_field_temperature_K": null, "curie_weiss_temperature_K": 52, "model_keeps_the_order": false, "magnon_bandwidth_meV": null, "mean_spins_with_what_they_induce_μB": {"Ni": 2.0, "Rh": 3.0}, "chief_couplings": [{"pair": "Ni–Rh", "distance_Å": 3.92, "neighbours": 2, "spins": "parallel", "J_meV": 11.2}, {"pair": "Ni–Rh", "distance_Å": 3.92, "neighbours": 2, "spins": "half opposed", "J_meV": 8.4}, {"pair": "Ni–Rh", "distance_Å": 3.92, "neighbours": 2, "spins": "half opposed", "J_meV": 8.3}, {"pair": "Ni–Rh", "distance_Å": 6.77, "neighbours": 2, "spins": "opposed", "J_meV": -0.7}, {"pair": "Ni–Rh", "distance_Å": 6.79, "neighbours": 2, "spins": "parallel", "J_meV": -0.7}, {"pair": "Ni–Ni", "distance_Å": 5.54, "neighbours": 2, "spins": "parallel", "J_meV": -1.8}, {"pair": "Ni–Ni", "distance_Å": 5.54, "neighbours": 2, "spins": "opposed", "J_meV": -1.6}, {"pair": "Ni–Ni", "distance_Å": 5.54, "neighbours": 4, "spins": "half opposed", "J_meV": -1.1}, {"pair": "Ni–Ni", "distance_Å": 5.54, "neighbours": 4, "spins": "half opposed", "J_meV": -1.0}, {"pair": "Ni–Ni", "distance_Å": 7.83, "neighbours": 2, "spins": "opposed", "J_meV": -14.7}, {"pair": "Ni–Ni", "distance_Å": 7.83, "neighbours": 2, "spins": "parallel", "J_meV": -6.6}, {"pair": "Rh–Rh", "distance_Å": 5.54, "neighbours": 2, "spins": "opposed", "J_meV": -3.4}, {"pair": "Rh–Rh", "distance_Å": 5.54, "neighbours": 4, "spins": "half opposed", "J_meV": -2.2}, {"pair": "Rh–Rh", "distance_Å": 5.54, "neighbours": 6, "spins": "33% opposed", "J_meV": -1.7}]}, "ground_state": {"method": "r²SCAN+U", "program": "dft", "energy_above_hull_meV_per_atom": 0, "magnetic_order": "antiferromagnetic"}, "notes_on_the_results": {"notes": ["They are fitted to E = −Σ J e·e over pairs of unit vectors, so a positive J favours parallel spins. There are 16 couplings, out to 7.8 Å, which take in those of longer bonds. Of the couplings, 1 is too small to tell from none, and taken as none. The fit has no separate term for 5 bonds within that reach, the shortest at 6.77 Å, so their couplings are either missing or taken in by others. The fit misses the energies by 0.25 meV per spin, where those energies span 64 meV per spin.", "All of one atom's couplings add up to: Ni +38.3, Rh +25.6 meV. In such a sum each counts as positive where it favours this order. In the model, parallel spins lie 10 meV per spin above this order, with the structure held.", "Cooled in UppASD, the model ends in a spiral or canted state, 3.4 meV per spin below this order. That gain is 17.4% of the cooled state's energy. In that state the Ni–Rh pairs at 3.92 Å that are parallel in this order have a mean cosine of +0.35, and the Ni–Rh pairs at 3.92 Å that are opposed in this order have a mean cosine of +0.48.", "In a classical Monte Carlo (UppASD) the cooled state orders at 83 K, against 187 K in mean field. Since that state isn't the collinear order that was calculated, neither of its temperatures is given as a value.", "With the same couplings, quantum spins that all had one S would have mean-field and Curie–Weiss temperatures (S + 1)/S times as large as these classical ones. But the model's moments differ in size, and if the real spins do too, no such factor holds.", "The remaining notes are on the crystal's structure and ground state.", "In its magnetic order, a distortion shifts atoms by up to 0.02 Å, which is averaged out in the structure that is given.", "The crystal has moments on Rh, which has no U, and in our tests on such compounds the gap in r²SCAN+U was typically a third of HSE06's.", "The ground state leaves out spin–orbit coupling, which is strong on Rh, and can change or remove the moments, and with them the order and any gap."]}, "run_times": {"this_property": ["r²SCAN+U single point, 25 runs (spin-polarised): from 9 s (20 atoms, 72 k-points) to 1.9 min (40 atoms, 54 k-points) on 16 vCPUs (AMD EPYC), summing to 17 min.", "UppASD, classical Heisenberg Monte Carlo temperature scan with the model's ground state (8 spins and 96 couplings per cell, supercells of some thousands of spins): 32 s on 16 vCPUs (AMD EPYC).", "Together these used 4.8 vCPU-hours."]}}